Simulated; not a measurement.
{"step": "cyclo[CH(SiCl2)CHCHCHCH]* → cyclo[CH(SiCl)CHCHCHCH]* + Cl*", "face": "MnP-type RhSi(011)", "about": "Part of a network of reactions for the thermal atomic layer deposition of RhSi on itself. The slab was cut from the crystal at rev-vdW-DF2's lattice (a = 5.570, b = 3.107, c = 6.393 Å), and is 7.0 Å thick, with its lowest 50% of atoms held and Si outermost. In rev-vdW-DF2 it had the lowest surface energy of 38 endings of 9 low-index faces that aren't polar, each in its smallest cell, at chemical potentials midway between those of the film's equilibria with its two neighbouring solids. In rev-vdW-DF2's tests of this slab with Cl, CO and an adatom, a finer k-mesh than the energies' moved an energy of adsorption by up to 0.02 eV (1.2%), and more held layers by 0.05 eV (3.8%), where the percentages are of those energies' mean size. The film is taken to be this form of the crystal, though it may grow in another, or be amorphous.", "method": "Plane-wave PAW DFT in our DFT code. rev-vdW-DF2 made the structures and vibrations, from starts that learned potentials proposed, and r²SCAN+rVV10, optB88-vdW and RPBE are single points on those structures. optB88-vdW is close kin to rev-vdW-DF2, so their agreement shows little, and RPBE has no dispersion, so it binds large fragments too weakly. A star marks what is adsorbed. Each fragment is alone in its cell on a clean face, where a film that grows is crowded and rough. Energies are electronic, with no zero-point energy unless they say so. The slab is Rh48Si48, with its lowest 48 atoms held, in a cell of 1.58 nm² by 25 Å, with a dipole correction. Its k-mesh is 2×2 shifted for structures and 2×2 shifted for energies, which are extrapolated from a Gaussian smearing of 0.2 eV. Each energy had a search for lower electronic states. rev-vdW-DF2's also tested for a magnet, and the other methods have spin only where it found one. Wavenumbers are with the slab held still, so by the reduced mass the stretch of a bond to one of its atoms is too low, by up to about half where that atom is much the lighter. Reactants and products are each at their lowest found, and apart, from runs that aren't among those timed here. Atoms count as bonded within 1.22 times the sum of their covalent radii plus 0.1 Å, and hollows of different stacking aren't told apart.", "search": "The learned potential PET-MAD began 18 scans and 40 guesses with the bonds half made, and refined the lowest, which it also tried at 24 other places. Another learned potential climbed from 32 copies of the lowest tops. DFT tried 3 of the lowest paths, and a lower one may exist. Moves between sites and conformers are taken to be faster than the step. One calculator jumped between all these structures, which is the likely cause of any warning on its trajectory's energy.", "known_errors": ["Against 15 barriers of small molecules on Ru, Rh, Ir and NiAl, derived from measurements (three are those of functionals that match molecular beams, one of them RPBE), the mean absolute error was 0.41 eV (46% of the mean size) in rev-vdW-DF2, 0.50 (55%) in r²SCAN+rVV10, 0.35 (39%) in optB88-vdW and 0.16 (18%) in RPBE. On average rev-vdW-DF2 put the 7 from the gas 0.56 eV (77%) too low, the 5 splittings on the surface 0.29 eV (31%) too low and the 3 recombinations 0.28 eV (22%) too high. In rev-vdW-DF2, 29 differences between them of over 0.2 eV (0.87 on average) were 58% off, and 86% had the right sign. So rev-vdW-DF2 missed our pass mark (0.2 eV and 25%, with differences under 50% off and 85% right in sign). RPBE met it. Trends between faces are barely tested. No measured case had a halogen, a precursor or a large ligand, or was on Mo or a silicide.", "A random 162 steps were searched again on PET-MAD alone, about three times as hard and from another seed. In rev-vdW-DF2 its top was over 0.1 eV lower (about 14% of a typical barrier) in 24, and that much higher in 11. Only 10 of the lower ones were converged saddles that lead to the products, and those were at most 0.5 eV lower.", "As a test of the program alone, VASP made r²SCAN+rVV10 single points on the same structures for 1099 steps of smaller fragments without spin. Its barriers differed from our DFT code's by a mean 0.004 eV (0.6% of their mean size), and by at most 0.03."], "outcome": "The top is a saddle that was converged on DFT's forces, with a negative curvature along its mode. DFT relaxations from its two sides gave the structures before and after it. Those could stop at 0.05 eV/Å, so either may be a shelf and no true minimum.", "top_above_the_reactants_eV": {"rev-vdW-DF2": 0.41, "r²SCAN+rVV10": 0.49, "optB88-vdW": 0.42, "RPBE": 0.31, "range": "0.18 eV, 44% of their mean size (0.08 eV without RPBE)"}, "reaction_energy_eV": {"rev-vdW-DF2": 0.11, "r²SCAN+rVV10": 0.17, "optB88-vdW": 0.1, "RPBE": -0.07, "range": "0.24 eV, 213% of their mean size (0.07 eV without RPBE)", "signs": "differ, but only by RPBE's"}, "rates": {"about": "By transition-state theory, at kT/h over the highest in free energy of the top and the two sides, with no tunnelling, diffusion or count of equivalent paths. Where two fragments meet, a constant is per site, and is to be multiplied by both coverages. The adsorbate's atoms vibrate harmonically on a rigid slab, with imaginary modes and those under 50 cm⁻¹ raised to that, which understates the entropy of what is loosely bound.", "°C": [200, 300, 400], "forward": {"rev-vdW-DF2_zero_point_change_to_the_top_eV": -0.03, "rev-vdW-DF2_prefactor_over_the_top_at_300_°C_per_s": "4.3e+12", "log10_rate_constant_per_s": {"rev-vdW-DF2": [8.6, 9.3, 9.8], "r²SCAN+rVV10": [7.7, 8.6, 9.2], "optB88-vdW": [8.4, 9.2, 9.7], "RPBE": [9.6, 10.2, 10.6], "range": [1.9, 1.6, 1.4], "range_without_RPBE": [0.9, 0.7, 0.6]}}, "backward": {"rev-vdW-DF2_zero_point_change_to_the_top_eV": -0.01, "rev-vdW-DF2_prefactor_over_the_top_at_300_°C_per_s": "1.5e+12", "log10_rate_constant_per_s": {"rev-vdW-DF2": [9.1, 9.6, 10.0], "r²SCAN+rVV10": [8.8, 9.4, 9.8], "optB88-vdW": [8.8, 9.4, 9.8], "RPBE": [8.2, 8.9, 9.4], "range": [0.9, 0.7, 0.6], "range_without_RPBE": [0.3, 0.2, 0.2]}}}, "in_rev-vdW-DF2": {"apart": {"cyclo[CH(SiCl2)CHCHCHCH]*": "Si to 2 Rh; C to 1 Si (×2); C to 1 Rh (×2)", "Cl*": "Cl to 1 Si", "cyclo[CH(SiCl)CHCHCHCH]*": "Si to 2 Rh; C to 1 Si (×2); C to 1 Rh"}, "along_the_path": {"before": {"eV_against_the_top_on_the_structures_mesh": -0.41, "parting_Cl1–Si2_Å": 2.14, "bonded": "Si to 2 Rh; C to 1 Si (×2); C to 1 Rh (×2)"}, "top": {"eV_against_the_top_on_the_structures_mesh": 0.0, "parting_Cl1–Si2_Å": 2.98, "bonded": "Cl to 1 Si; Si to 2 Rh and 1 Si; C to 1 Si (×2); C to 1 Rh (×2)"}, "after": {"eV_against_the_top_on_the_structures_mesh": -0.01, "parting_Cl1–Si2_Å": 3.47, "bonded": "Cl to 1 Si; Si to 2 Rh and 1 Si; C to 1 Si (×2); C to 1 Rh (×2)"}}, "at_the_top": {"bonds_to_the_slab_Å": {"Cl1–Si(s)": [2.19], "Si2–Rh(s)": [2.3, 2.69], "Si2–Si(s)": [2.8], "C6–Si(s)": [1.94], "C8–Rh(s)": [2.44], "C10–Rh(s)": [2.51], "C12–Si(s)": [2.0]}, "own_bonds_Å": {"Si2–Cl3": 2.11, "Si2–C4": 1.92, "C4–C6": 1.55, "C6–C8": 1.51, "C8–C10": 1.38, "C4–C12": 1.57, "C10–C12": 1.5}, "bader_charge_e": -1.33, "bader_charges_e": {"Cl1": -0.71, "Si2": 1.73, "Cl3": -0.72, "C4": -0.59, "C6": -0.57, "C8": -0.09, "C10": -0.1, "C12": -0.56}, "work_function_eV": {"clean": 4.84, "with_it": 4.61}, "d_band_centre_of_the_bonded_atoms_when_clean_eV": -2.06, "largest_move_of_a_slab_atom_Å": 0.26, "wavenumbers_cm-1": "42i 70 90 110 118 145 176 203 236 262 281 318 369 477 491 603 683 726 750 755 822 878 888 938 945 986 1001 1044 1069 1141 1211 1223 1288 1442 2978 2992 3025 3088 3105", "structure_Å": "Cl1 0.00 0.00 2.22; Si2 0.80 -2.73 1.32; Cl3 -0.89 -3.36 2.43; C4 2.19 -3.39 2.46; H5 2.03 -3.16 3.52; C6 3.66 -3.14 2.02; H7 4.23 -2.54 2.74; C8 4.22 -4.53 1.80; H9 5.29 -4.74 1.78; C10 3.24 -5.50 1.89; H11 3.42 -6.58 1.90; C12 1.89 -4.90 2.14; H13 1.25 -5.40 2.88; Si(s) -0.73 0.37 0.20; Rh(s) 1.60 -2.98 -0.82; Rh(s) -0.99 -1.97 -0.54; Si(s) 1.36 -5.25 0.25; Si(s) 3.83 -2.55 0.19; Rh(s) 3.64 -4.97 -0.53"}}, "run_times": ["a search for a fragment's poses with the learned potential PET-MAD (109 atoms): 657 s on 16 vCPUs (AMD EPYC).", "a search for a step's saddles with the learned potential PET-MAD (109 atoms): 867 s on 16 vCPUs (AMD EPYC).", "rev-vdW-DF2 search for a saddle and its ends in our DFT code, with the learned potential PET-MAD choosing the steps, 2 runs (109 atoms): 578 to 594 s each on 16 vCPUs (AMD EPYC).", "rev-vdW-DF2 relaxation of a slab in our DFT code (96 atoms): 34 s on 16 vCPUs (AMD EPYC).", "rev-vdW-DF2 single point on a slab in our DFT code, with a search for lower electronic states, 3 runs (96 to 109 atoms): 30 to 635 s each on 16 vCPUs (AMD EPYC, Intel Xeon).", "r²SCAN+rVV10 single point on a slab in our DFT code, with a search for lower electronic states, 2 runs (96 to 109 atoms): 138 to 220 s each on 16 vCPUs (AMD EPYC, Intel Xeon).", "optB88-vdW single point on a slab in our DFT code, with a search for lower electronic states, 2 runs (96 to 109 atoms): 26 to 42 s each on 16 vCPUs (AMD EPYC).", "RPBE single point on a slab in our DFT code, with a search for lower electronic states, 2 runs (96 to 109 atoms): 19 to 28 s each on 16 vCPUs (AMD EPYC).", "searches for saddles and their ends with a learned potential, and not DFT (109 atoms): 23 s on one shared H100.", "rev-vdW-DF2 force constants of an adsorbate by finite differences in our DFT code, 3 runs (109 atoms): 450 to 959 s each on 16 vCPUs (AMD EPYC, Intel Xeon)."]}